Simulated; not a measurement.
{"formula": "TiCrAl", "space_group": "Amm2", "property": "magnetic ground state among collinear orders", "method": {"name": "r²SCAN", "program": "dft", "known_error": "On metals of V to Ni other than oxides and halides in our tests, it told rightly whether a magnet has a net moment or is an antiferromagnet in 82 of 96, made strong magnets' net moments 14% too large on average, and gave moments to 13 of 22 that have no magnetic order. Its competing phases and elements may have used any of our builds. Put on one zero, their energies agreed within 0.13 meV per atom in nine of ten, but about one magnetic run in fifty ended in another state."}, "notes": ["The moments are spins alone, and a site's is that within a sphere whose radius is about 0.4 of its atom's shortest bond.", "A label such as Ti1 counts that element's sites, in the structure's order.", "r²SCAN puts the magnetic metals Cr, Fe and Co too low in energy beside many of their compounds, so one that has been made can seem unstable, most of all where that element is among its competing phases.", "Plain r²SCAN's moments in the antiferromagnetic metals that we tested were about right where the measured ones are large, but 1 to 2 μB too high where those are about 2 μB or less. Plain r²SCAN also gives moments, small or large, to many metals that have no magnetic order.", "r²SCAN's large moments on Cr made several metals' volumes over 5% too large in our tests."], "caution": "Some of these results are doubtful; see the notes after them.", "values": {"magnetic_order": "antiferromagnetic", "kind_of_order_is_decided_in_this_method": true, "net_moment_μB_per_formula_unit": 0.0, "site_moments_μB": {"Ti1": [0.81, -0.81], "Ti2": [0.63, -0.63], "Cr1": [2.46, -2.46], "Cr2": [2.77, -2.77], "Cr3": [2.49, -2.49, 2.44, -2.44]}, "list_of_orders": [{"order": "spins opposed in all of the Cr1–Cr3 pairs at 2.39 Å, all at 2.67 Å and none of the Cr2–Cr3 pairs at 4.39 Å", "energy_meV_per_magnetic_atom": 0}, {"order": "the ground state's order (spins opposed in half of the Cr1–Cr3 pairs at 2.39 Å, all at 2.67 Å and none of the Cr2–Cr3 pairs at 4.39 Å)", "energy_meV_per_magnetic_atom": 34}, {"order": "spins opposed in all of the Cr1–Cr3 pairs at 2.39 Å, half at 2.67 Å and half of the Cr2–Cr3 pairs at 4.39 Å (0.4 μB on Ti)", "energy_meV_per_magnetic_atom": 48}]}, "structure": {"cell": {"a": 8.331, "b": 5.126, "c": 8.763}, "sites": [["Ti", "4c", 0.1827, 0, 0], ["Ti", "4c", 0.3067, 0, 0.3417], ["Cr", "2a", 0, 0, 0.5082], ["Cr", "2b", 0.5, 0, 0.8393], ["Cr", "4d", 0, 0.2291, 0.2587], ["Al", "4c", 0.2452, 0, 0.6772], ["Al", "4e", 0.5, 0.245, 0.0835]], "relaxed_in": "r²SCAN", "starting_structure": "a calculated one from the Materials Project"}, "ground_state": {"method": "r²SCAN", "program": "dft", "energy_above_hull_meV_per_atom": 136}, "notes_on_the_results": {"notes": ["By their coarse meshes of k-points, the list's energies can be several meV off.", "Spins are opposed in all of the Cr3–Cr3 pairs at 2.35 Å and in half of the Cr1–Cr3 pairs at 2.48 Å.", "This is the lowest state found from 18 collinear starts. The list's distances and energies, per Cr, are from rougher runs with fewer k-points, on the structure relaxed from parallel spins. With the two compared states relaxed and with the full k-points, this state lies 16.8 meV per Cr below the state that parallel spins led to. The order that is lowest in the list ends 16.8 meV per Cr above this one. Some spins of a parallel start turned over by themselves, so there is no relaxed parallel state to compare with. The list leaves out further states, from +75 up.", "In its magnetic order, a distortion strains the crystal by up to 0.9% and shifts atoms by up to 0.09 Å, which is averaged out in the structure that is given."]}}